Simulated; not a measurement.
{"formula": "BaCa2Ag2Sn2", "space_group": "R-3m", "property": "orbital make-up of the electronic states", "method": {"name": "r²SCAN, with Löwdin's projections of the states", "program": "our DFT code", "known_error": "In our tests on 61 crystals, our DFT code and VASP agreed within 0.05 eV on a centre and 1 point on a share nine times in ten, but another choice of orbitals often changes a share by 10 to 60% of itself, and typically moves a centre by 0.1 eV, or by 0.3 for an early metal's d and 0.7 for a metal's p."}, "notes": ["Our DFT code projects the states on free atoms' orbitals, made orthogonal by Löwdin's method, and our own script averages over energy, so counts and shares are approximate.", "A shell's centre is the mean energy of the middle 80% of its filled states, over all its element's atoms, and its marks are the means around their 10% and 90% points. Its count includes its share of the bonds, so a formally empty shell has one too.", "Energies are from the Fermi level, and states are counted down to −12 eV, or −17 for Ba 5p, Sn 5s and Sn 5p. A shell may have gaps between its marks, so its centre is a mean and needn't be a level. Weight in a distant band can pull a mark far out, and the centre too.", "Densities of states are of both spins, and are converged to about 5%, except beside narrow peaks and in dips. Those at the Fermi level are averaged over about 0.1 eV, so beside a steep edge they take in its tail.", "The rest of the states lies in shells that aren't named, such as most elements' outer s, or in no orbital, as between the atoms. Most metals' empty p shells aren't projected on, so their neighbours' counts and shares take in part of that weight.", "The empty d shells of Ba and Ca are projected on for the shares, and not for the counts.", "The d shells of Ba and Ca are wide enough to take in part of the neighbours' states, so their weight at the Fermi level can be too high.", "These states are calculated without spin–orbit coupling, which would split Ba 5p and Sn 5p."], "caution": "The crystal's structure or ground state is in some doubt; see the notes after the results.", "structure": {"cell": {"a": 4.972, "c": 29.442}, "sites": [["Ba", "3a", 0, 0, 0], ["Ca", "6c", 0, 0, 0.1299], ["Ag", "6c", 0, 0, 0.4156], ["Sn", "6c", 0, 0, 0.2486]], "relaxed_in": "r²SCAN", "starting_structure": "a calculated one from the Alexandria database"}, "values": {"filled_shells": {"Ba 5p": {"electrons_per_atom": 6.0, "centre_eV": -14.19, "lower_mark_eV": -14.3, "upper_mark_eV": -14.1}, "Ag 4d": {"electrons_per_atom": 9.9, "centre_eV": -4.88, "lower_mark_eV": -5.2, "upper_mark_eV": -4.4}, "Sn 5s": {"electrons_per_atom": 1.6, "centre_eV": -7.29, "lower_mark_eV": -8.0, "upper_mark_eV": -3.5}, "Sn 5p": {"electrons_per_atom": 4.2, "centre_eV": -1.66, "lower_mark_eV": -4.2, "upper_mark_eV": -0.7}}, "states_at_the_fermi_level_per_eV_per_atom": 0.11, "mean_states_per_eV_per_atom_in_ranges_from_the_fermi_level": {"−1.5 to 0 eV": 0.57, "−0.3 to 0 eV": 0.12, "0 to 0.3 eV": 0.19, "0 to 1.5 eV": 0.36}, "shares_at_the_fermi_level_percent": {"Ca 3d": 35, "Sn 5p": 25, "Ba 5d": 20, "Ag 4d": 3, "the rest": 17}, "states_at_the_fermi_level_per_eV_per_atom_of_its_element": {"Ba 5d": 0.15, "Ca 3d": 0.13, "Ag 4d": 0.013, "Sn 5s": 0.001, "Sn 5p": 0.093}}, "ground_state": {"method": "r²SCAN", "program": "our DFT code", "energy_above_hull_meV_per_atom": 8, "magnetic_order": "none"}, "notes_on_the_results": {"notes": ["Within 1.5 eV of the Fermi level the density of states, per eV and atom and averaged over about 0.1 eV, is highest (1.46) at −0.85 eV. It stays above half of that from −1.18 to −0.73 eV. Within 1.5 eV of the Fermi level it is lowest (0.089) at −0.05 eV.", "The remaining notes are on the crystal's structure and ground state.", "The ground state's bands, in r²SCAN, touch or overlap only slightly, and that functional can close a real gap."]}, "run_times": {"this_property": ["Our DFT code, r²SCAN single point with density of states, 2 runs (7 atoms, 8×8×8 k-mesh, 16×16×16 k-mesh for the density of states): 27 to 28 s each on 16 vCPUs (AMD EPYC).", "Of these, the runs added for the analysis of the shells (methods run: r²SCAN) used 7.5 vCPU-minutes.", "Of these, the runs added for the analysis of the Fermi level (methods run: r²SCAN) used 7.2 vCPU-minutes.", "A calculation may also rest on runs that weren't added for it."]}}